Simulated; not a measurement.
{"formula": "CsKH4", "space_group": "P1", "property": "band gap", "method": {"name": "HSE06, without phonons or spin–orbit coupling, but for the values that name the coupling", "program": "dft", "known_error": "In our tests on 150 semiconductors to which it gave 1 to 4 eV, HSE06 missed the measured gap by 0.3 eV on average, and was up to about 1 eV too narrow in ionic ones."}, "notes": ["Coordinates of k are in the reciprocal axes of the conventional cell."], "structure": {"cell": {"a": 4.534, "b": 7.635, "c": 8.193, "alpha": 103.53, "beta": 106.74, "gamma": 90.54}, "sites": [["Cs", "1a", 0, 0, 0], ["Cs", "1a", 0.2652, 0.8386, 0.4951], ["K", "1a", 0.3377, 0.3968, 0.5949], ["K", "1a", 0.5739, 0.4747, 0.1307], ["H", "1a", 0.1408, 0.39, 0.2594], ["H", "1a", 0.2621, 0.6794, 0.8238], ["H", "1a", 0.4249, 0.7044, 0.8878], ["H", "1a", 0.4165, 0.1862, 0.8211], ["H", "1a", 0.6288, 0.8505, 0.2255], ["H", "1a", 0.7515, 0.1079, 0.4545], ["H", "1a", 0.8088, 0.1578, 0.5506], ["H", "1a", 0.8485, 0.6243, 0.6427]], "relaxed_in": "r²SCAN", "starting_structure": "a calculated one from the Alexandria database"}, "values": {"band_gap_eV": 3.74, "gap_type": "direct", "valence_top_at": "zone-boundary point k = (0, 0, 0.5)", "conduction_bottom_at": "zone-boundary point k = (0, 0, 0.5)", "least_direct_gap_eV": 3.74, "band_gap_with_spin_orbit_eV": 3.74}, "ground_state": {"method": "r²SCAN", "program": "dft", "energy_above_hull_meV_per_atom": 47, "band_gap_eV": 3.15, "magnetic_order": "none"}, "notes_on_the_results": {"notes": ["Spin–orbit coupling doesn't change the gap in r²SCAN on this structure, and so is taken not to change HSE06's."]}, "run_times": {"this_property": ["HSE06 single point with band energies (12 atoms, 24 k-points, bands at 7 k-points): 14 s on 16 vCPUs (Intel Xeon).", "r²SCAN+SOC single point with band energies (12 atoms, 45 k-points, with a search for the band edges over many further k-points): 34 s on 16 vCPUs (Intel Xeon).", "Together these used 13 vCPU-minutes.", "Of these, the runs added for a study of the band edges with spin–orbit coupling (methods run: r²SCAN+SOC) used 9.1 vCPU-minutes.", "A calculation may also rest on runs that weren't added for it."]}}